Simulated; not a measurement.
{"material": "amorphous Sr₀.₉Hf₀.₁O₁.₁ on Ge", "family": "amorphous insulators on silicon, germanium and other cubic channels", "design": {"channel": "Ge", "host": "Sr", "guest": "Hf", "share": 0.1, "nitrogen": 0}, "what": "one cell of amorphous Sr₀.₉Hf₀.₁O₁.₁", "formula": "Hf5Sr43O53", "method": "Quenched from the melt with the learned potential PET-MAD, which also gave the vibrations, and relaxed with its cell in r²SCAN (our DFT code). The gap with vibrations is from one snapshot, so its difference from the gap at rest is noisy. A gap is at Γ. It passes over one filled level for every 20 anions, and up to as many empty ones that are spread over fewer than ten atoms. Our DFT code is version 0.2.0, and VASP is version 6.6.1, in our patched build r10. PET-MAD gives forces in two ways, as the gradient of its energy and by a quicker direct prediction, which needn't agree with it. This cell was quenched with the gradient, and the glasses in the method's own check against measurements with the direct forces. The optical permittivity is from r²SCAN in VASP.", "check_against_measurements": {"summary": "This method failed its check, against internal photoemission from one group on 12 channels and photoemission from seven groups on silicon. Between channels, a change in the insulator's conduction edge over the channel's valence edge was 0.68 eV off (root mean square), where 0.5 was allowed and predicting no change gives 0.70. A change of insulator was 0.69 eV off for electrons, against 0.64, and 0.87 for holes, against 0.92. Without silica, both were about twice as far off as predicting no change. Against internal photoemission, the conduction edges of insulators other than silica lay 0.5 eV too low on silicon, on average, and 0.5 eV too high on germanium. Barriers for holes were 0.7 eV too high on average, and Al₂O₃'s and HfO₂'s on silicon 0.9 to 2.3 eV too high. Nine of the alloy channels weren't compared, SiGe among them. The channel's gap, which the barrier for electrons subtracts, is unchecked, as are the density, the permittivity and the bonds.", "properties": {}}, "caveats": ["By our own rule, a cell is partly crystallised if its cations' strongest Bragg peak is over half a perfect crystal's. Glassy ones have 0.15 to 0.4 of it, and some lie between.", "The hybrid's gaps of these glasses can miss those of real films by about 2 eV either way. Silica's is 9.9 eV against a measured 8.9 (Afanas'ev and Stesmans, 2000)."], "quench_ps": 13.8, "partly_crystallised": false, "density_g_cm3": 4.698, "optical_permittivity_zz": 3.28, "gap_ev": {"r2scan": 2.843, "hse06": 3.778, "dielectric_dependent_pbe0": 4.965, "dielectric_dependent_pbe0_with_vibrations": 4.86}, "cations": {"Hf": {"anions_around": 4.6, "median_bond_angstrom": 1.995}, "Sr": {"anions_around": 5.279, "median_bond_angstrom": 2.527}}, "largest_force_left_ev_angstrom": 0.047, "structure_from_learned_potential": {"lattice_angstrom": [[12.655, 0.0, 0.0], [0.0, 12.655, 0.0], [0.0, 0.0, 12.655]], "sites_fractional": [["O", 0.3682, 0.6508, 0.296], ["O", 0.163, 0.914, 0.6591], ["Sr", 0.5289, 0.7573, 0.2508], ["O", 0.1596, 0.4704, 0.8158], ["Sr", 0.0665, 0.8592, 0.0124], ["Sr", 0.3379, 0.7598, 0.4544], ["O", 0.935, 0.9315, 0.8765], ["Sr", 0.2978, 0.0289, 0.9441], ["O", 0.8456, 0.7029, 0.1418], ["O", 0.7096, 0.1007, 0.3834], ["Sr", 0.8346, 0.064, 0.9729], ["O", 0.0407, 0.6727, 0.9186], ["Sr", 0.7938, 0.9664, 0.7196], ["Sr", 0.7559, 0.7616, 0.5237], ["O", 0.6024, 0.6423, 0.6159], ["Sr", 0.709, 0.6393, 0.0341], ["Sr", 0.4878, 0.4898, 0.9862], ["Sr", 0.1623, 0.4495, 0.6305], ["O", 0.451, 0.8455, 0.1004], ["Sr", 0.5466, 0.0634, 0.7118], ["Sr", 0.6604, 0.4862, 0.512], ["Sr", 0.8854, 0.0465, 0.4459], ["Sr", 0.6754, 0.5413, 0.7821], ["Hf", 0.0221, 0.5395, 0.8454], ["O", 0.9046, 0.0932, 0.6239], ["O", 0.3964, 0.2309, 0.3329], ["O", 0.6247, 0.4148, 0.344], ["O", 0.4942, 0.2251, 0.8004], ["O", 0.8701, 0.5424, 0.7919], ["O", 0.1355, 0.3931, 0.3437], ["Sr", 0.5683, 0.197, 0.9838], ["O", 0.9243, 0.869, 0.4127], ["O", 0.5133, 0.3765, 0.5699], ["Sr", 0.7742, 0.5941, 0.2914], ["O", 0.4772, 0.4869, 0.7884], ["O", 0.7656, 0.422, 0.6541], ["O", 0.9813, 0.3804, 0.5947], ["O", 0.0333, 0.5892, 0.6728], ["O", 0.2059, 0.2005, 0.5259], ["O", 0.1319, 0.2203, 0.106], ["Sr", 0.8702, 0.7544, 0.839], ["Sr", 0.0849, 0.8545, 0.3059], ["Sr", 0.6794, 0.3873, 0.1611], ["Hf", 0.2804, 0.8624, 0.744], ["O", 0.3569, 0.7354, 0.6914], ["O", 0.6417, 0.9129, 0.6165], ["O", 0.9786, 0.1731, 0.287], ["Sr", 0.5845, 0.9673, 0.4436], ["O", 0.1783, 0.0342, 0.3006], ["Sr", 0.3403, 0.2508, 0.1562], ["Sr", 0.9938, 0.6002, 0.1047], ["O", 0.1178, 0.7251, 0.1706], ["O", 0.2324, 0.8294, 0.8859], ["Sr", 0.4263, 0.5723, 0.6197], ["Sr", 0.1086, 0.2815, 0.917], ["O", 0.3887, 0.9707, 0.7665], ["O", 0.9309, 0.2196, 0.8649], ["Sr", 0.5578, 0.7877, 0.7268], ["Sr", 0.0536, 0.261, 0.4491], ["Hf", 0.0899, 0.0843, 0.1822], ["O", 0.863, 0.4602, 0.1778], ["O", 0.6709, 0.7398, 0.8741], ["Sr", 0.5681, 0.2374, 0.4235], ["Hf", 0.4621, 0.3494, 0.7153], ["O", 0.7451, 0.2281, 0.0702], ["O", 0.1866, 0.1314, 0.8318], ["Sr", 0.5985, 0.9088, 0.9935], ["O", 0.6801, 0.4673, 0.9582], ["Sr", 0.2604, 0.6272, 0.8658], ["Sr", 0.3199, 0.3414, 0.4668], ["O", 0.4892, 0.3527, 0.108], ["Sr", 0.3169, 0.0772, 0.4271], ["O", 0.1604, 0.7487, 0.4348], ["O", 0.289, 0.5304, 0.5047], ["Sr", 0.2944, 0.1472, 0.6822], ["Sr", 0.3026, 0.7205, 0.1238], ["O", 0.4191, 0.9075, 0.3646], ["O", 0.4713, 0.1111, 0.5429], ["Sr", 0.016, 0.3447, 0.2025], ["O", 0.1856, 0.9868, 0.0901], ["Sr", 0.3625, 0.9801, 0.1917], ["O", 0.8379, 0.5802, 0.4968], ["O", 0.7222, 0.9708, 0.1123], ["O", 0.8712, 0.8039, 0.6666], ["O", 0.9666, 0.9896, 0.1491], ["O", 0.6705, 0.039, 0.8627], ["Sr", 0.8366, 0.3616, 0.9667], ["Sr", 0.8638, 0.259, 0.6951], ["Sr", 0.4676, 0.4866, 0.2596], ["Sr", 0.8194, 0.8603, 0.2323], ["O", 0.0039, 0.448, 0.9732], ["Hf", 0.8983, 0.5109, 0.6236], ["Sr", 0.0351, 0.7807, 0.5733], ["O", 0.5975, 0.5865, 0.1715], ["O", 0.6868, 0.7752, 0.3476], ["O", 0.4207, 0.109, 0.0612], ["Sr", 0.7921, 0.1188, 0.2135], ["Sr", 0.0409, 0.0383, 0.7572], ["O", 0.3166, 0.3392, 0.6769], ["Sr", 0.1886, 0.5798, 0.351], ["O", 0.3302, 0.5773, 0.0191]]}, "structure_after_r2scan": {"lattice_angstrom": [[12.384, 0.191, 0.498], [0.191, 12.689, 0.259], [0.498, 0.259, 12.416]], "sites_fractional": [["O", 0.3492, 0.6802, 0.2844], ["O", 0.217, 0.9556, 0.648], ["Sr", 0.5166, 0.7789, 0.2392], ["O", 0.1803, 0.4565, 0.8096], ["Sr", 0.0518, 0.8746, 0.0066], ["Sr", 0.3334, 0.7448, 0.4627], ["O", 0.9517, 0.9383, 0.8491], ["Sr", 0.3081, 0.028, 0.9658], ["O", 0.8687, 0.7564, 0.056], ["O", 0.6915, 0.0963, 0.374], ["Sr", 0.8439, 0.0697, 0.9524], ["O", 0.0587, 0.6644, 0.9019], ["Sr", 0.8241, 0.9574, 0.6983], ["Sr", 0.7988, 0.7705, 0.4983], ["O", 0.5741, 0.6146, 0.6184], ["Sr", 0.7143, 0.6354, 0.0455], ["Sr", 0.4646, 0.4691, 0.9923], ["Sr", 0.1658, 0.4156, 0.6226], ["O", 0.4407, 0.8812, 0.089], ["Sr", 0.5744, 0.0592, 0.6941], ["Sr", 0.6646, 0.4578, 0.5429], ["Sr", 0.8764, 0.0523, 0.4211], ["Sr", 0.6655, 0.5555, 0.797], ["Hf", 0.0339, 0.5288, 0.8445], ["O", 0.9227, 0.1008, 0.594], ["O", 0.3751, 0.1798, 0.3353], ["O", 0.6122, 0.4177, 0.3717], ["O", 0.4702, 0.1932, 0.8129], ["O", 0.8764, 0.5497, 0.811], ["O", 0.1467, 0.3801, 0.3274], ["Sr", 0.5802, 0.1587, 0.9883], ["O", 0.9019, 0.8795, 0.3664], ["O", 0.6319, 0.2643, 0.6234], ["Sr", 0.7365, 0.5886, 0.3214], ["O", 0.502, 0.4493, 0.7908], ["O", 0.7723, 0.4263, 0.6963], ["O", 0.9748, 0.3751, 0.5883], ["O", 0.0477, 0.5665, 0.6713], ["O", 0.1959, 0.2235, 0.5572], ["O", 0.1235, 0.2218, 0.1097], ["Sr", 0.8726, 0.7542, 0.8515], ["Sr", 0.0873, 0.8559, 0.3135], ["Sr", 0.6564, 0.3981, 0.1695], ["Hf", 0.3044, 0.8769, 0.7506], ["O", 0.339, 0.736, 0.691], ["O", 0.6699, 0.9042, 0.6007], ["O", 0.9463, 0.1905, 0.2764], ["Sr", 0.5823, 0.9489, 0.4359], ["O", 0.1184, 0.057, 0.339], ["Sr", 0.3124, 0.27, 0.1762], ["Sr", 0.9869, 0.6147, 0.0978], ["O", 0.1082, 0.7106, 0.1883], ["O", 0.2281, 0.8424, 0.8895], ["Sr", 0.4013, 0.5439, 0.6428], ["Sr", 0.1091, 0.2718, 0.9189], ["O", 0.4412, 0.9339, 0.7884], ["O", 0.9356, 0.2212, 0.8457], ["Sr", 0.5651, 0.7795, 0.7073], ["Sr", 0.0476, 0.2368, 0.4485], ["Hf", 0.0685, 0.0925, 0.1901], ["O", 0.8419, 0.5013, 0.1802], ["O", 0.6699, 0.7406, 0.8682], ["Sr", 0.5537, 0.2179, 0.4352], ["Hf", 0.5085, 0.3136, 0.7207], ["O", 0.7302, 0.2485, 0.0596], ["O", 0.1984, 0.1214, 0.8417], ["Sr", 0.5968, 0.9017, 0.9605], ["O", 0.6602, 0.4778, 0.9769], ["Sr", 0.2556, 0.6421, 0.8633], ["Sr", 0.3078, 0.3289, 0.4325], ["O", 0.4534, 0.3908, 0.168], ["Sr", 0.2884, 0.0467, 0.4627], ["O", 0.1473, 0.7446, 0.4543], ["O", 0.3059, 0.5219, 0.4827], ["Sr", 0.3178, 0.156, 0.6866], ["Sr", 0.2942, 0.7518, 0.1104], ["O", 0.4069, 0.9025, 0.3749], ["O", 0.4561, 0.0835, 0.5513], ["Sr", 0.9999, 0.3596, 0.1966], ["O", 0.178, 0.9775, 0.1266], ["Sr", 0.369, 0.0131, 0.2127], ["O", 0.8295, 0.5696, 0.5092], ["O", 0.6936, 0.9971, 0.0897], ["O", 0.8961, 0.7869, 0.657], ["O", 0.9466, 0.0185, 0.1265], ["O", 0.6944, 0.0452, 0.8397], ["Sr", 0.8253, 0.3712, 0.9363], ["Sr", 0.8347, 0.247, 0.6832], ["Sr", 0.4543, 0.5186, 0.3004], ["Sr", 0.8066, 0.8713, 0.201], ["O", 0.0027, 0.4391, 0.9802], ["Hf", 0.9008, 0.5071, 0.6346], ["Sr", 0.0798, 0.757, 0.6309], ["O", 0.5988, 0.6061, 0.1986], ["O", 0.6782, 0.7841, 0.3396], ["O", 0.4038, 0.1407, 0.0688], ["Sr", 0.7754, 0.1292, 0.1975], ["Sr", 0.0606, 0.0676, 0.7342], ["O", 0.3943, 0.3394, 0.6232], ["Sr", 0.1749, 0.5878, 0.3439], ["O", 0.3546, 0.6156, 0.0001]]}, "run_times": ["r²SCAN and HSE06 on the channel's crystal in our DFT code (8 atoms): 44 s on 16 vCPUs (Intel Xeon).", "melt and quench of the insulator on the channel with PET-MAD, 10 runs (228 atoms): 1,097 to 1,557 s each on 16 vCPUs (AMD EPYC).", "r²SCAN relaxation of the stack in our DFT code, 10 runs (228 atoms): 439 to 788 s each on 16 vCPUs (AMD EPYC, Intel Xeon).", "melt, quench and vibrations of the glass with PET-MAD, on its energy's gradient, 6 runs (101 atoms): 2,494 to 2,676 s each on 4 vCPUs (AMD EPYC).", "r²SCAN relaxation of the glass in our DFT code, 6 runs (101 atoms): 129 to 634 s each on 16 vCPUs (AMD EPYC, Intel Xeon).", "levels of the glass in our DFT code, once with HSE06 and twice with dielectric-dependent PBE0, 6 runs (101 atoms): 382 to 730 s each on 16 vCPUs (AMD EPYC, Intel Xeon)."]}